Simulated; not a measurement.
{"subject": "A step of wet etching: the Si–O bond of Si(OH)₂–O in the ring Si(OH)₂O(SiH₂O), attacked in water by HF with HCl, with 3 further water molecules", "context": "The cluster is a free molecule that stands for one site of strained SiO₂, with no lattice to hold it. The etchant is met in HF–HCl cleans. Clusters and etchants are crossed systematically, so this needn't be a workable etch, and one step's rate isn't a film's etch rate.", "cluster_smiles": "O[Si:1]1(O)O[SiH2][O:2]1", "etchant_smiles": "[FH:3].Cl", "numbered_atoms": "1 is the centre, 2 leaves it, and 3 or an atom like it attacks. Protons on N, O, S and halogens are free to move, so the names are of the starting forms.", "total_charge": 0, "method": {"search": "A learned potential (OrbMol-v2), with a correction for the solvent that we fitted to DFT, searched at random for the complexes, intermediates and saddles, with protons passing directly or by way of the other molecules. It kept only paths on which the named etchant breaks the named bond, though a water may bind the centre too, and which leave the cluster's other bonds whole. So an attack by another of the molecules, on another bond or on a capping group may be faster. Most of that search ran on a quicker network that we taught to copy the potential, which then refined the lowest. All structures are closed shells, so no path by way of radicals, or of the solid's own electrons and holes, was searched.", "structures_and_vibrations": "B3LYP-D4 in PySCF, in a C-PCM continuum of water with SMD's radii (but at least 2 Å for metals), then converged the lowest candidates, followed each saddle downhill to both its ends by relaxations in short steps, and gave the vibrations, by differences of its forces. Its basis is def2-SVP on H to F, and def2-TZVP on heavier atoms without the main groups' f functions, with diffuse functions on N, chalcogens and halogens. Every structure, vibration and energy here is from DFT or beyond. ", "energies": "Final energies are single points by PySCF, in the def2-TZVPD basis with density fitting, in SMD's continuum of water at 25 °C, with SMD18's radii for Br and I and at least 2 Å for each metal. Elements past Kr have def2's scalar-relativistic core potentials, and there is no other relativity, no spin–orbit coupling and no counterpoise correction. The second continuum is C-PCM, with 1.2 times the van der Waals radii (1.32 Å for H, and at least 2.4 Å for metals) and no surface tensions. The values in a vacuum are on the same structures. There most ions with two or more negative charges don't bind their last electrons, which only the basis holds in. CCSD(T) is a composite estimate of its basis limit in a vacuum, with ωB97M-V's solvation energy added: Hartree–Fock in quadruple zeta, MP2's correlation extrapolated from triple and quadruple zeta (both by PySCF), and Psi4's DLPNO-CCSD(T) less its local MP2 in triple zeta, with its normal cut-offs, but for a tight one on pairs and looser ones on triples. The bases are jun-cc-pV(n+d)Z for H, B to F and Al to Cl, cc-pwCVnZ for the d block, and aug-cc-pwCVnZ less its highest diffuse shell for the heavier p block, with core potentials from Cu on. The d block's outer cores and the heavier p block's d shells are correlated, and other cores are frozen. On 14 small reactions of ours, the local approximation was 0.014 eV (0.6% of their mean size) from canonical CCSD(T) on average, and at most 0.04 eV (3%), and bound every complex a little too weakly.", "charges_and_bond_orders": "Charges, Wiberg's bond orders (both in intrinsic atomic orbitals) and frontier levels are ωB97M-V's in SMD. Atoms are numbered by their lines in that point's own structure, and angles are in degrees.", "free_energies": "A free energy adds to each method's energy the zero-point and thermal terms of a rigid rotor and harmonic oscillator, with Grimme's free-rotor entropy for soft modes, at 1 mol/L. Each state is the lowest arrangement that was found for it, with no symmetry number or entropy of conformers, so values are for one bond. Changes of conformer and of hydrogen bonds, the moves of protons away from an intermediate's centre or within the reactants' and products' complexes, and a metal's uptake of water are all taken to be fast.", "barriers_and_rates": "The barrier is the largest rise in free energy along the path, from the separate reactants, their complex, or any intermediate that is reached before that rise's top. B3LYP-D4, with estimated thermal terms, judges which minima off the path are so reached. But where such a minimum seemed deep enough to raise the barrier, and its way in lay within about 30 kJ/mol of that top, ωB97M-V at 25 °C settles it for all methods. Every method's barrier is along the path that is lowest by ωB97M-V, which needn't be its own lowest. Rates are Eyring's, with no tunnelling or recrossing. The continuum is that of pure water at 25 °C at every temperature, which is a rough stand-in for a hot or concentrated bath, and its own entropy is counted in the energy. Bringing molecules together costs a gas's entropy here, so a barrier from the separate reactants probably grows too fast with temperature, by roughly 15 kJ/mol in 100 K, and these rates give no reliable activation energy."}, "known_errors": "These calculations missed their check against measurements, in every method. On 31 measured rates of molecules in water, ωB97M-V's barriers are 13 kJ/mol (17%) off on average, which is over a hundredfold in rate. It orders 49 of 53 clearly different pairs of molecules' rates rightly, but its differences are about as far off as the measured ones are large. Against 19 etch rates of Si, Ge and their compounds, each taken as one site's barrier, it's 27 kJ/mol (30%) off, and orders only 16 of 21 clear pairs rightly, so it doesn't predict selectivities. Its 22 activation energies are 30 kJ/mol (51%) too low on average. No molecule tested an oxidation, fluoride's attack on Si, or any bond of Si or Ge but Si–O, and nothing tested HfO₂, ZrO₂, a low-k film or any III–V compound but AlN. For Si–O bonds, ωB97M-V's barriers are 13 kJ/mol (19%) too high on average for four methylsiloxanes with H₃O⁺ and OH⁻, but 30 (30%) too low against six etch rates of silica. In our own tests, three new searches in place of the one, with an earlier and less thorough way of following them up, moved 102 barriers by 4 kJ/mol (6%) on average, 13 of them by over 10, and by at most 26. Converging and vibrating the structures again in a triple-zeta basis on every atom moved 21 smaller cases' barriers by 1.2 kJ/mol (1.4%) on average, and by at most 4. The forces leave out the grid's response. Adding it, on a finer grid, moved 34 structures' free energies by 0.3 kJ/mol on average (0.4% of a typical barrier), and by at most 3.", "separate_reactants": {"about": "The zero of every level is the cluster alone at 1 mol/L, and the etchant together with its waters at 1 mol/L, each in the continuum. That leaves out the coming together of Cl⁻, H₃O⁺ and HF from a dilute bath, whose free energy is +45 kJ/mol by ωB97M-V at 1 mol/L, from three waters round each.", "cluster": {"centre": "Si2", "centre's_charge": 1.96, "centre's_neighbours": [{"atoms": "Si2–O6", "group": "O(Si), which leaves", "length_ang": 1.675, "bond_order": 0.67, "charge": -1.05, "hydrogen_bonds_accepted": 0}, {"atoms": "Si2–O1", "group": "OH", "length_ang": 1.617, "bond_order": 0.8, "charge": -0.89, "hydrogen_bonds_accepted": 0, "angle_from_the_leaving_atom": 117}, {"atoms": "Si2–O3", "group": "OH", "length_ang": 1.615, "bond_order": 0.79, "charge": -0.9, "hydrogen_bonds_accepted": 0, "angle_from_the_leaving_atom": 112}, {"atoms": "Si2–O4", "group": "O(Si)", "length_ang": 1.676, "bond_order": 0.67, "charge": -1.05, "hydrogen_bonds_accepted": 0, "angle_from_the_leaving_atom": 89}], "highest_filled_eV": -11.445, "lowest_empty_eV": 0.662}, "etchant_with_its_waters": {"molecules": "Cl⁻ + HF + H₃O⁺ + 2 H₂O", "highest_filled_eV": -9.801, "imaginary_modes_counted_as_real_per_cm": ["38i"]}}, "mechanism": "associative: the centre takes a new group, and the bond breaks afterwards", "lowest_path_found": [{"point": "the reactants' complex", "molecules": "Si₂H₄O₄ + HF + Cl⁻ + H₃O⁺ + 2 H₂O", "free_energy_at_25_C_kJ_per_mol": {"ωB97M-V": 15.8, "PBE0-D3(BJ)": 10.0, "r²SCAN-D4": 12.4, "LC-ωPBE-D3(BJ)": 16.7, "CCSD(T)": 15.8, "ωB97M-V in C-PCM": 14.2}, "energy_without_thermal_terms_by_ωB97M-V_kJ_per_mol": -50.1, "centre": "Si2", "centre's_charge": 1.95, "centre's_neighbours": [{"atoms": "Si2–O6", "group": "O(Si), which leaves", "length_ang": 1.665, "bond_order": 0.7, "charge": -1.04, "hydrogen_bonds_accepted": 0}, {"atoms": "Si2–O1", "group": "OH", "length_ang": 1.599, "bond_order": 0.84, "charge": -0.9, "hydrogen_bonds_accepted": 0, "angle_from_the_leaving_atom": 113}, {"atoms": "Si2–O3", "group": "OH", "length_ang": 1.626, "bond_order": 0.77, "charge": -0.87, "hydrogen_bonds_accepted": 1, "angle_from_the_leaving_atom": 116}, {"atoms": "Si2–O4", "group": "O(Si)", "length_ang": 1.693, "bond_order": 0.62, "charge": -1.01, "hydrogen_bonds_accepted": 1, "angle_from_the_leaving_atom": 88}]}, {"point": "saddle 1", "what": "Between the two ends of its descents, Si2–F7 forms.", "unstable_mode_per_cm": "100i", "that_mode_mostly_changes": ["Si2–F7", "O10–H20"], "free_energy_at_25_C_kJ_per_mol": {"ωB97M-V": 27.4, "PBE0-D3(BJ)": 29.3, "r²SCAN-D4": 23.6, "LC-ωPBE-D3(BJ)": 31.3, "CCSD(T)": 29.9, "ωB97M-V in C-PCM": 29.9}, "energy_without_thermal_terms_by_ωB97M-V_kJ_per_mol": -35.1, "centre": "Si2", "centre's_charge": 1.92, "centre's_neighbours": [{"atoms": "Si2–O6", "group": "O(Si), which leaves", "length_ang": 1.684, "bond_order": 0.65, "charge": -1.05, "hydrogen_bonds_accepted": 0}, {"atoms": "Si2–O1", "group": "OH", "length_ang": 1.622, "bond_order": 0.79, "charge": -0.89, "hydrogen_bonds_accepted": 0, "angle_from_the_leaving_atom": 106}, {"atoms": "Si2–O3", "group": "OH", "length_ang": 1.621, "bond_order": 0.79, "charge": -0.89, "hydrogen_bonds_accepted": 0, "angle_from_the_leaving_atom": 107}, {"atoms": "Si2–O4", "group": "O(Si)", "length_ang": 1.699, "bond_order": 0.62, "charge": -1.0, "hydrogen_bonds_accepted": 1, "angle_from_the_leaving_atom": 87}, {"atoms": "Si2–F7", "group": "F", "length_ang": 2.518, "bond_order": 0.11, "charge": -0.58, "hydrogen_bonds_accepted": 2, "angle_from_the_leaving_atom": 170}], "other_changing_bonds": [{"atoms": "O10–H20", "length_ang": 1.182, "bond_order": 0.44}]}, {"point": "intermediate 1", "what": "an adduct", "molecules": "Si₂H₄O₄F⁻ + Cl⁻ + 2 H₃O⁺ + H₂O", "free_energy_at_25_C_kJ_per_mol": {"ωB97M-V": -20.2, "PBE0-D3(BJ)": -19.2, "r²SCAN-D4": -24.5, "LC-ωPBE-D3(BJ)": -18.2, "CCSD(T)": -21.7, "ωB97M-V in C-PCM": -17.9}, "energy_without_thermal_terms_by_ωB97M-V_kJ_per_mol": -84.3, "centre": "Si2", "centre's_charge": 1.93, "centre's_neighbours": [{"atoms": "Si2–O6", "group": "O(Si), which leaves", "length_ang": 1.698, "bond_order": 0.66, "charge": -1.05, "hydrogen_bonds_accepted": 0}, {"atoms": "Si2–O1", "group": "OH", "length_ang": 1.689, "bond_order": 0.63, "charge": -0.83, "hydrogen_bonds_accepted": 1, "angle_from_the_leaving_atom": 119}, {"atoms": "Si2–O3", "group": "OH", "length_ang": 1.642, "bond_order": 0.76, "charge": -0.92, "hydrogen_bonds_accepted": 0, "angle_from_the_leaving_atom": 122}, {"atoms": "Si2–O4", "group": "O(Si)", "length_ang": 1.932, "bond_order": 0.39, "charge": -0.97, "hydrogen_bonds_accepted": 1, "angle_from_the_leaving_atom": 80}, {"atoms": "Si2–F7", "group": "F", "length_ang": 1.669, "bond_order": 0.54, "charge": -0.63, "hydrogen_bonds_accepted": 0, "angle_from_the_leaving_atom": 94}], "imaginary_modes_counted_as_real_per_cm": ["117i"]}, {"point": "held point 1", "what": "No clearly lower saddle was found for this part, in which Si2–O6 breaks, while H16 moves from O9 to O6. So B3LYP-D4 held that bond at a series of lengths, and relaxed each structure from its neighbour, starting from an arrangement that the learned potential had searched for. All of that scan lies under a minimum with the bond whole, in another arrangement, so this is that minimum, with the bond held. Any barrier between the two arrangements isn't counted.", "scan's_lengths_ang": [1.74, 1.75, 1.87, 2.04, 2.2, 2.37, 2.53], "scan's_B3LYP-D4_energies_above_a_minimum_with_the_bond_whole_kJ_per_mol": [-6.1, -7.1, -13.1, -19.2, -22.8, -29.1, -37.2], "free_energy_at_25_C_kJ_per_mol": {"ωB97M-V": -24.7, "PBE0-D3(BJ)": -23.7, "r²SCAN-D4": -29.0, "LC-ωPBE-D3(BJ)": -22.7, "CCSD(T)": -26.2, "ωB97M-V in C-PCM": -22.4}, "energy_without_thermal_terms_by_ωB97M-V_kJ_per_mol": -84.3, "note": "By ωB97M-V, with the thermal terms, it lies under a neighbouring minimum, and so is no barrier from that side.", "centre": "Si2", "centre's_charge": 1.93, "centre's_neighbours": [{"atoms": "Si2–O6", "group": "O(Si), which leaves", "length_ang": 1.698, "bond_order": 0.66, "charge": -1.05, "hydrogen_bonds_accepted": 0}, {"atoms": "Si2–O1", "group": "OH", "length_ang": 1.689, "bond_order": 0.63, "charge": -0.83, "hydrogen_bonds_accepted": 1, "angle_from_the_leaving_atom": 119}, {"atoms": "Si2–O3", "group": "OH", "length_ang": 1.642, "bond_order": 0.76, "charge": -0.92, "hydrogen_bonds_accepted": 0, "angle_from_the_leaving_atom": 122}, {"atoms": "Si2–O4", "group": "O(Si)", "length_ang": 1.932, "bond_order": 0.39, "charge": -0.97, "hydrogen_bonds_accepted": 1, "angle_from_the_leaving_atom": 80}, {"atoms": "Si2–F7", "group": "F", "length_ang": 1.669, "bond_order": 0.54, "charge": -0.63, "hydrogen_bonds_accepted": 0, "angle_from_the_leaving_atom": 94}], "other_imaginary_modes_counted_as_real_per_cm": ["99i"]}, {"point": "the products' complex", "molecules": "Si₂H₅O₄F + Cl⁻ + H₃O⁺ + 2 H₂O", "free_energy_at_25_C_kJ_per_mol": {"ωB97M-V": -107.9, "PBE0-D3(BJ)": -106.9, "r²SCAN-D4": -109.6, "LC-ωPBE-D3(BJ)": -102.6, "CCSD(T)": -115.2, "ωB97M-V in C-PCM": -111.7}, "energy_without_thermal_terms_by_ωB97M-V_kJ_per_mol": -178.5, "centre": "Si2", "centre's_charge": 2.02, "centre's_neighbours": [{"atoms": "Si2–O6", "group": "OH(Si), which leaves", "length_ang": 3.695, "bond_order": 0, "charge": -0.89, "hydrogen_bonds_accepted": 1}, {"atoms": "Si2–O1", "group": "OH", "length_ang": 1.64, "bond_order": 0.71, "charge": -0.87, "hydrogen_bonds_accepted": 1}, {"atoms": "Si2–O3", "group": "OH", "length_ang": 1.608, "bond_order": 0.81, "charge": -0.92, "hydrogen_bonds_accepted": 0}, {"atoms": "Si2–O4", "group": "O(Si)", "length_ang": 1.609, "bond_order": 0.75, "charge": -1.02, "hydrogen_bonds_accepted": 0}, {"atoms": "Si2–F7", "group": "F", "length_ang": 1.603, "bond_order": 0.63, "charge": -0.58, "hydrogen_bonds_accepted": 0}]}], "barrier": {"at_25_C_kJ_per_mol": {"ωB97M-V": 27.4, "PBE0-D3(BJ)": 29.3, "r²SCAN-D4": 23.6, "LC-ωPBE-D3(BJ)": 31.3, "CCSD(T)": 29.9, "ωB97M-V in C-PCM": 29.9}, "range_over_the_methods_kJ_per_mol": 7.7, "that_range_as_percent_of_ωB97M-V's_barrier": 28, "by_ωB97M-V_it_runs": "from the separate reactants to saddle 1", "its_parts_by_ωB97M-V_kJ_per_mol": {"energy_in_a_vacuum": -64.0, "the_continuum": 28.9, "zero_point_energy": 9.5, "thermal_enthalpy": -0.1, "minus_T_times_entropy": 53.0}, "the_same_rise_by_the_structures'_B3LYP-D4_kJ_per_mol": 22.7}, "rates": [{"celsius": 25, "barrier_by_ωB97M-V_kJ_per_mol": 27.4, "log10_of_the_rate_per_second_with_1_mol_per_L_of_etchant_with_its_parts_together": {"ωB97M-V": 8.0, "PBE0-D3(BJ)": 7.7, "r²SCAN-D4": 8.7, "LC-ωPBE-D3(BJ)": 7.3, "CCSD(T)": 7.6, "ωB97M-V in C-PCM": 7.5}}, {"celsius": 80, "barrier_by_ωB97M-V_kJ_per_mol": 37.4, "log10_of_the_rate_per_second_with_1_mol_per_L_of_etchant_with_its_parts_together": {"ωB97M-V": 7.3, "PBE0-D3(BJ)": 7.0, "r²SCAN-D4": 7.9, "LC-ωPBE-D3(BJ)": 6.7, "CCSD(T)": 7.0, "ωB97M-V in C-PCM": 7.0}}], "net_reaction": {"about": "That bond's reaction with the neutral reagent, between separate molecules in the continuum with no explicit water, each at 1 mol/L but for water, which is pure. Against eight measured equilibria, ωB97M-V's net reactions are 28 kJ/mol (109%) too favourable for the four in which HF replaces a borate's OH, and 6 (47%) off on average for the rest. Against the NBS tables (Wagman et al., J. Phys. Chem. Ref. Data 11, Suppl. 2, 1982), ωB97M-V in SMD hydrates a lone HF 14 kJ/mol (43%) too weakly, and a water 4 kJ/mol (16%) too strongly, which by itself makes the side with HF too high.", "smiles": "F + O[Si]1(O)O[SiH2]O1 >> O[SiH2]O[Si](O)(O)F", "free_energy_at_25_C_kJ_per_mol": {"ωB97M-V": -117.2, "PBE0-D3(BJ)": -114.9, "r²SCAN-D4": -122.8, "LC-ωPBE-D3(BJ)": -114.6, "CCSD(T)": -118.9, "ωB97M-V in C-PCM": -117.9}, "energy_without_thermal_terms_by_ωB97M-V_kJ_per_mol": -151.2}, "other_saddles_or_held_points": {"about": "These are the structures' own B3LYP-D4 energies, with no thermal terms, above the reactants' complex. None is on the paths above.", "list": [{"between": ["the products' complex", "an adduct"], "is_a_saddle": true, "energy_kJ_per_mol": -11.7, "changing_bonds_ang": ["Si–O 1.92", "O–H 1.05", "O–H 1.19", "O–H 1.22", "O–H 1.46"]}, {"between": ["the products' complex", "an adduct"], "is_a_saddle": true, "energy_kJ_per_mol": -8.9, "changing_bonds_ang": ["Si–O 1.99"]}, {"between": ["intermediate 1", "an adduct"], "is_a_saddle": true, "energy_kJ_per_mol": -0.2, "changing_bonds_ang": ["O–H 1.15", "O–H 1.27"]}, {"between": ["the reactants' complex", "an adduct"], "is_a_saddle": true, "energy_kJ_per_mol": 35.5, "changing_bonds_ang": ["Si–F 2.35", "F–H 1.05", "O–H 1.34"]}, {"between": ["the reactants' complex", "the products' complex"], "is_a_saddle": true, "energy_kJ_per_mol": 35.7, "changing_bonds_ang": ["Si–F 2.28", "O–H 1.50", "F–H 1.10", "O–H 1.26", "O–H 1.03"]}, {"between": ["intermediate 1", "a side reaction's product"], "is_a_saddle": true, "energy_kJ_per_mol": 38.4, "changing_bonds_ang": ["Si–O 2.55", "O–H 2.11"]}]}, "starts_in_the_search": 8661, "doubts": ["Some of these results are doubtful; see the notes after them."], "series": ["Si(OH)₂ in a ring of O and SiH₂, in which what changes is the ring's size", "Si(OH)₂–O in the ring Si(OH)₂O(SiH₂O) with each etchant"], "structures_ang": {"the separate cluster": ["O -1.271 0.825 1.403", "Si -0.154 -0.084 0.666", "O 0.462 -1.103 1.757", "O 0.996 0.753 -0.220", "Si 0.536 -0.027 -1.648", "O -0.622 -0.862 -0.741", "H -1.728 1.535 0.924", "H 0.247 -1.018 2.699", "H -0.051 0.883 -2.644", "H 1.585 -0.902 -2.197"], "the reactants' complex": ["O 0.011 -0.857 2.042", "Si -0.513 -1.570 0.710", "O -2.033 -1.087 0.392", "O 0.511 -1.440 -0.633", "Si 0.801 -3.113 -0.633", "O -0.241 -3.213 0.695", "F -0.974 2.077 -1.967", "Cl -0.318 2.136 2.453", "O 1.254 0.893 -1.553", "O -2.201 1.735 0.028", "O 2.126 2.058 0.505", "H -0.137 0.112 2.229", "H -2.524 -1.489 -0.344", "H 0.280 -3.785 -1.832", "H 2.194 -3.454 -0.307", "H -2.341 0.767 0.118", "H -1.540 1.929 -1.055", "H 1.015 -0.046 -1.276", "H 2.835 1.554 0.935", "H -1.622 1.969 0.802", "H 1.640 1.367 -0.701", "H 0.387 1.360 -1.774", "H 1.391 2.097 1.167"], "saddle 1": ["O -1.576 -1.270 1.897", "Si -1.109 -1.553 0.370", "O -2.186 -1.286 -0.812", "O 0.516 -1.226 -0.001", "Si 0.893 -2.884 -0.057", "O -0.712 -3.188 0.302", "F -1.297 0.958 0.388", "Cl 2.841 2.558 0.584", "O 1.578 0.709 -1.367", "O 0.176 2.020 1.877", "O -0.563 1.884 -2.019", "H -1.917 -0.386 2.105", "H -2.565 -0.396 -0.880", "H 1.304 -3.321 -1.401", "H 1.830 -3.289 1.003", "H 1.077 2.191 1.458", "H 0.331 1.438 2.641", "H 1.203 -0.054 -0.814", "H -1.037 1.453 -2.747", "H -0.552 1.479 1.119", "H 2.051 1.338 -0.723", "H 0.742 1.214 -1.729", "H -1.030 1.610 -1.195"], "held point 1": ["O 1.266 -1.076 -1.347", "Si 1.785 0.274 -0.475", "O 1.116 1.729 -0.839", "O 0.420 -0.173 0.818", "Si 1.549 -0.320 2.016", "O 2.737 0.051 0.912", "F 3.106 0.513 -1.468", "Cl -3.145 -1.523 -1.321", "O -1.416 2.786 -0.100", "O -0.507 -2.741 -0.872", "O -1.937 0.346 0.732", "H 1.767 -1.283 -2.152", "H -2.381 -0.222 0.036", "H 1.678 -1.686 2.563", "H 1.420 0.678 3.097", "H -1.460 3.483 0.575", "H 0.254 1.991 -0.457", "H -1.851 3.159 -0.884", "H 0.246 -2.011 -1.052", "H -1.432 -2.322 -1.028", "H -0.460 -3.000 0.067", "H -1.912 1.289 0.394", "H -0.844 0.058 0.785"], "the products' complex": ["O 2.277 -0.399 -0.123", "Si 1.418 -1.670 -0.706", "O 0.705 -1.212 -2.072", "O 0.415 -2.278 0.396", "Si -0.919 -2.136 1.352", "O -1.615 -0.655 1.145", "F 2.469 -2.824 -1.067", "Cl -2.195 -0.279 -1.836", "O 1.130 2.015 0.064", "O -0.384 2.264 -1.964", "O -0.380 1.606 2.056", "H 2.847 -0.519 0.654", "H -0.248 -0.927 -2.061", "H -1.846 -3.218 0.969", "H -0.507 -2.207 2.765", "H 1.615 1.149 -0.044", "H -1.921 -0.445 0.222", "H -1.027 1.512 -1.951", "H 0.507 1.896 0.889", "H -0.926 3.069 -1.921", "H 0.518 2.134 -0.766", "H -1.027 2.312 2.214", "H -0.906 0.812 1.787"]}, "notes_on_the_results": {"doubts": ["For intermediate 1: a further imaginary mode of 117i cm⁻¹ remained, though it was pushed along that mode and relaxed again."]}, "run_times": ["search by a learned potential (OrbMol-v2) plus a model of solvation, 6 runs (12 to 23 atoms): 95 to 1,152 s each on 16 vCPUs (AMD EPYC, Intel Xeon).", "convergence of saddles, with the descents to their ends, by B3LYP-D4 in C-PCM water, in PySCF, 15 runs (23 atoms): 133 to 1,686 s each on 8 vCPUs (AMD EPYC, Intel Xeon).", "relaxation of the lowest candidates by B3LYP-D4 in C-PCM water, in PySCF, 7 runs (23 atoms): 44 to 489 s each on 8 vCPUs (AMD EPYC).", "vibrations by B3LYP-D4 in C-PCM water, in PySCF, 9 runs (23 atoms): 472 to 973 s each on 16 vCPUs (AMD EPYC, Intel Xeon).", "def2-TZVPD single points in PySCF, in four functionals in SMD water, and in ωB97M-V also in C-PCM and a vacuum, 16 runs (2 to 23 atoms): 11 to 969 s each on 4 vCPUs (AMD EPYC).", "relaxed scan of a bond by B3LYP-D4 in C-PCM water, in PySCF (23 atoms): 198 s on 8 vCPUs (AMD EPYC).", "search by a learned potential (OrbMol-v2) plus a model of solvation, 2 runs (2 to 10 atoms): 11 to 257 s each on 4 vCPUs (AMD EPYC).", "relaxation of the lowest candidates by B3LYP-D4 in C-PCM water, in PySCF, 9 runs (2 to 13 atoms): 12 to 296 s each on 4 vCPUs (AMD EPYC, Intel Xeon).", "vibrations by B3LYP-D4 in C-PCM water, in PySCF, 5 runs (2 to 13 atoms): 7 to 317 s each on 4 vCPUs (AMD EPYC, Intel Xeon)."]}